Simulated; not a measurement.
{"formula": "Sc2Ru5GeSi2", "space_group": "P4/mbm", "property": "plasma frequency and Fermi velocity", "method": {"name": "r²SCAN", "program": "The DFT code and BoltzTraP2 26.3.1", "known_error": "In our tests on 28 metals, its plasma frequencies missed the measured ones by 13% in the median and were mostly too high, most of all in the magnets Fe and FeSn, at 1.7 and 2.6 times the measured."}, "notes": ["BoltzTraP2 interpolated the bands from 1252 irreducible k-points. The sums over the Fermi surface are at 300 K, without spin–orbit coupling. The plasma frequency is Drude's, unscreened. All electrons are taken to have one mean free path λ, which isn't calculated. Correlations that make electrons heavier are left out."], "values": {"plasma_frequency_eV": 3.41, "rms_fermi_velocity_1e5_m_per_s": 3.84, "resistivity_times_mean_free_path_1e-16_ohm_m2": 18.6, "lowest_plasma_frequency_eV": 2.65, "highest_plasma_frequency_eV": 4.56, "resistivity_times_mean_free_path_along_best_axis_1e-16_ohm_m2": 11.1, "resistivity_times_mean_free_path_along_worst_axis_1e-16_ohm_m2": 28.0}, "structure": {"cell": {"a": 9.708, "c": 3.129}, "sites": [["Sc", "4g", 0.1717, 0.6717, 0], ["Ru", "2c", 0, 0.5, 0.5], ["Ru", "8j", 0.0689, 0.2025, 0.5], ["Ge", "2a", 0, 0, 0], ["Si", "4g", 0.3708, 0.8708, 0]], "relaxed_in": "r²SCAN", "starting_structure": "a calculated one from the Alexandria database"}, "ground_state": {"method": "r²SCAN", "program": "dft", "energy_above_hull_meV_per_atom": 13, "magnetic_order": "none"}, "notes_on_the_results": {"notes": ["The plasma frequency is 2.65 eV in the ab plane and 4.56 along c, with a root mean square of 3.41. On their own k-mesh, these sums have 0.44 states per eV and atom at the Fermi level.", "The resistivity times λ is 28.0 × 10⁻¹⁶ Ω m² in the ab plane and 11.1 along c, with a harmonic mean of 18.6."]}, "run_times": {"this_property": ["r²SCAN single point with band energies, 10 runs (20 atoms, 144 k-points): from 13 s (bands at 42 k-points) to 58 s (bands at 320 k-points) on 16 vCPUs, summing to 7.1 min.", "BoltzTraP2, band interpolation and Boltzmann transport, 5 runs (20 atoms): from 3 s (9 bands, 90 irreducible k-points) to 14 s (10 bands, 1,252 irreducible k-points) on 4 vCPUs (Intel Xeon), summing to 30 s.", "Together these used 1.9 vCPU-hours."]}}